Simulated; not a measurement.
{"step": "CH2OH* → HCHO* + H*", "face": "CsCl-type RuSi(110)", "about": "Part of a network of reactions for the thermal atomic layer deposition of RuSi on itself. The slab was cut from the crystal at rev-vdW-DF2's lattice (a = 2.931 Å), and is 6.3 Å thick, with its lowest 50% of atoms held and Ru and Si outermost. In rev-vdW-DF2 it had the lowest surface energy of 8 endings of 5 low-index faces that aren't polar, each in its smallest cell, at chemical potentials midway between those of the film's equilibria with its two neighbouring solids. In rev-vdW-DF2's tests of this slab with Cl, CO and an adatom, a finer k-mesh than the energies' moved an energy of adsorption by up to 0.03 eV (1.5%), a wider cell (where the site was the same) by 0.02 eV (1.1%), and more held layers by 0.04 eV (2.2%), where the percentages are of those energies' mean size. The film is taken to be this form of the crystal, though it may grow in another, or be amorphous.", "method": "Plane-wave PAW DFT in our DFT code. rev-vdW-DF2 made the structures and vibrations, from starts that learned potentials proposed, and r²SCAN+rVV10, optB88-vdW and RPBE are single points on those structures. optB88-vdW is close kin to rev-vdW-DF2, so their agreement shows little, and RPBE has no dispersion, so it binds large fragments too weakly. A star marks what is adsorbed. Each fragment is alone in its cell on a clean face, where a film that grows is crowded and rough. Energies are electronic, with no zero-point energy unless they say so. The slab is Ru32Si32, with its lowest 32 atoms held, in a cell of 0.97 nm² by 22.5 Å, with a dipole correction. Its k-mesh is 2×2 shifted for structures and 3×3 for energies, which are extrapolated from a Gaussian smearing of 0.2 eV. Each energy had a search for lower electronic states. rev-vdW-DF2's also tested for a magnet, and the other methods have spin only where it found one. Wavenumbers are with the slab held still, so by the reduced mass the stretch of a bond to one of its atoms is too low, by up to about half where that atom is much the lighter. Reactants and products are each at their lowest found, and apart, from runs that aren't among those timed here. Atoms count as bonded within 1.22 times the sum of their covalent radii plus 0.1 Å, and hollows of different stacking aren't told apart.", "search": "The learned potential PET-MAD began 18 scans and 40 guesses with the bonds half made, and refined the lowest, which it also tried at 24 other places. Another learned potential climbed from 32 copies of the lowest tops. DFT tried 2 of the lowest paths, and a lower one may exist. Moves between sites and conformers are taken to be faster than the step. One calculator jumped between all these structures, which is the likely cause of any warning on its trajectory's energy.", "known_errors": ["Against 15 barriers of small molecules on Ru, Rh, Ir and NiAl, derived from measurements (three are those of functionals that match molecular beams, one of them RPBE), the mean absolute error was 0.41 eV (46% of the mean size) in rev-vdW-DF2, 0.50 (55%) in r²SCAN+rVV10, 0.35 (39%) in optB88-vdW and 0.16 (18%) in RPBE. On average rev-vdW-DF2 put the 7 from the gas 0.56 eV (77%) too low, the 5 splittings on the surface 0.29 eV (31%) too low and the 3 recombinations 0.28 eV (22%) too high. In rev-vdW-DF2, 29 differences between them of over 0.2 eV (0.87 on average) were 58% off, and 86% had the right sign. So rev-vdW-DF2 missed our pass mark (0.2 eV and 25%, with differences under 50% off and 85% right in sign). RPBE met it. Trends between faces are barely tested. No measured case had a halogen, a precursor or a large ligand, or was on Mo or a silicide.", "A random 162 steps were searched again on PET-MAD alone, about three times as hard and from another seed. In rev-vdW-DF2 its top was over 0.1 eV lower (about 14% of a typical barrier) in 24, and that much higher in 11. Only 10 of the lower ones were converged saddles that lead to the products, and those were at most 0.5 eV lower.", "As a test of the program alone, VASP made r²SCAN+rVV10 single points on the same structures for 1099 steps of smaller fragments without spin. Its barriers differed from our DFT code's by a mean 0.004 eV (0.6% of their mean size), and by at most 0.03."], "outcome": "The top is a saddle that was converged on DFT's forces, with a negative curvature along its mode. DFT relaxations from its two sides gave the structures before and after it. Those could stop at 0.05 eV/Å, so either may be a shelf and no true minimum.", "top_above_the_reactants_eV": {"rev-vdW-DF2": 0.64, "r²SCAN+rVV10": 0.77, "optB88-vdW": 0.64, "RPBE": 0.69, "range": "0.13 eV, 19% of their mean size (0.13 eV without RPBE)"}, "reaction_energy_eV": {"rev-vdW-DF2": -0.18, "r²SCAN+rVV10": -0.12, "optB88-vdW": -0.29, "RPBE": -0.18, "range": "0.17 eV, 88% of their mean size (0.17 eV without RPBE)", "signs": "agree"}, "rates": {"about": "By transition-state theory, at kT/h over the highest in free energy of the top and the two sides, with no tunnelling, diffusion or count of equivalent paths. Where two fragments meet, a constant is per site, and is to be multiplied by both coverages. The adsorbate's atoms vibrate harmonically on a rigid slab, with imaginary modes and those under 50 cm⁻¹ raised to that, which understates the entropy of what is loosely bound.", "°C": [200, 300, 400], "forward": {"rev-vdW-DF2_zero_point_change_to_the_top_eV": -0.19, "rev-vdW-DF2_prefactor_over_the_top_at_300_°C_per_s": "2.5e+12", "log10_rate_constant_per_s": {"rev-vdW-DF2": [7.5, 8.4, 9.0], "r²SCAN+rVV10": [6.2, 7.3, 8.1], "optB88-vdW": [7.6, 8.4, 9.1], "RPBE": [7.0, 8.0, 8.7], "range": [1.4, 1.1, 1.0], "range_without_RPBE": [1.4, 1.1, 1.0]}}, "backward": {"rev-vdW-DF2_zero_point_change_to_the_top_eV": -0.05, "rev-vdW-DF2_prefactor_over_the_top_at_300_°C_per_s": "3.0e+12", "log10_rate_constant_per_s": {"rev-vdW-DF2": [4.2, 5.7, 6.7], "r²SCAN+rVV10": [3.5, 5.1, 6.2], "optB88-vdW": [3.0, 4.7, 5.9], "RPBE": [3.6, 5.2, 6.3], "range": [1.2, 1.0, 0.8], "range_without_RPBE": [1.2, 1.0, 0.8]}}}, "in_rev-vdW-DF2": {"apart": {"CH2OH*": "C to 1 Ru; O to 1 Ru", "HCHO*": "C to 1 Ru and 1 Si; O to 1 Si", "H*": "H to 1 Ru"}, "along_the_path": {"before": {"eV_against_the_top_on_the_structures_mesh": -0.6, "parting_O4–H5_Å": 0.98, "bonded": "C to 1 Ru; O to 1 Si"}, "top": {"eV_against_the_top_on_the_structures_mesh": 0.0, "parting_O4–H5_Å": 1.35, "bonded": "C to 1 Ru; O to 1 Si; H to 1 Ru"}, "after": {"eV_against_the_top_on_the_structures_mesh": -0.83, "parting_O4–H5_Å": 2.9, "bonded": "C to 1 Ru and 1 Si; O to 1 Si; H to 1 Ru"}}, "at_the_top": {"bonds_to_the_slab_Å": {"C1–Ru(s)": [2.18], "O4–Si(s)": [1.83], "H5–Ru(s)": [1.91]}, "own_bonds_Å": {"C1–H2": 1.1, "C1–H3": 1.1, "C1–O4": 1.46}, "bader_charge_e": -0.69, "bader_charges_e": {"C1": 0.2, "H2": 0.04, "H3": 0.03, "O4": -1.16, "H5": 0.19}, "work_function_eV": {"clean": 5.14, "with_it": 5.01}, "d_band_centre_of_the_bonded_atoms_when_clean_eV": -1.33, "largest_move_of_a_slab_atom_Å": 0.32, "wavenumbers_cm-1": "1252i 164 211 264 398 495 637 803 865 1030 1118 1159 1398 2958 3028", "structure_Å": "C1 0.00 0.00 1.99; H2 0.98 0.11 2.46; H3 -0.63 -0.69 2.56; O4 -0.63 1.32 2.01; H5 -1.85 1.23 1.44; Ru(s) 0.48 -0.61 -0.05; Si(s) -0.27 1.85 0.30; Ru(s) -2.84 1.72 -0.13"}}, "run_times": ["a search for a fragment's poses with the learned potential PET-MAD (69 atoms): 148 s on 16 vCPUs (AMD EPYC).", "a search for a step's saddles with the learned potential PET-MAD (69 atoms): 700 s on 16 vCPUs (AMD EPYC).", "rev-vdW-DF2 search for a saddle and its ends in our DFT code, with the learned potential PET-MAD choosing the steps (69 atoms): 467 s on 16 vCPUs (AMD EPYC).", "rev-vdW-DF2 relaxation of a slab in our DFT code (64 atoms): 22 s on 16 vCPUs (AMD EPYC).", "rev-vdW-DF2 single point on a slab in our DFT code, with a search for lower electronic states, 3 runs (64 to 69 atoms): 13 to 219 s each on 16 vCPUs (AMD EPYC).", "r²SCAN+rVV10 single point on a slab in our DFT code, with a search for lower electronic states, 2 runs (64 to 69 atoms): 57 to 128 s each on 16 vCPUs (AMD EPYC).", "optB88-vdW single point on a slab in our DFT code, with a search for lower electronic states, 2 runs (64 to 69 atoms): 25 to 43 s each on 16 vCPUs (AMD EPYC).", "RPBE single point on a slab in our DFT code, with a search for lower electronic states, 2 runs (64 to 69 atoms): 15 to 37 s each on 16 vCPUs (AMD EPYC).", "searches for saddles and their ends with a learned potential, and not DFT (69 atoms): 12 s on one shared H100.", "rev-vdW-DF2 force constants of an adsorbate by finite differences in our DFT code (69 atoms): 419 s on 16 vCPUs (AMD EPYC)."]}